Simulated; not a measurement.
{"formula": "Sr3LaTi2O8", "space_group": "P1", "property": "refractive index and optical absorption", "method": {"name": "r²SCAN+U by independent particles, moved to HSE06's gap, without excitons, local fields, phonons or spin–orbit coupling", "program": "dft", "known_error": "We have no test on magnets, and in our tests on 54 other crystals with direct gaps over 1.2 eV, it missed the refractive index measured below the gap by 3% on average."}, "notes": ["In a magnet one shift for all transitions is crude, and those within an ion's own shell, which colour many such crystals, are missing. r²SCAN+U misplaces the f levels of La, so the transitions from or to them are unreliable.", "HSE06 can hold up moments and open a false gap in a compound that is really a metal, as many with one d electron or a mixed valence are.", "The onsets share the error of HSE06's gap. In our tests on seven magnetic oxides of Ti or V, HSE06's gap was 0.9 to 2.2 eV wider than the measured one.", "The remaining notes are on the crystal's structure and ground state.", "r²SCAN+U can choose the wrong magnetic order, or give one to a crystal that really has none.", "A U can give moments to a compound with one d electron that really has none, as it does the metal SrVO₃, and VO₂, whose ions really pair.", "With a U, an order of the d orbitals can distort a crystal far more than it really does."], "caution": "The crystal's structure or ground state is in some doubt; see the notes after the results.", "structure": {"cell": {"a": 5.575, "b": 5.592, "c": 6.798, "alpha": 89.96, "beta": 66.18, "gamma": 89.89}, "sites": [["Sr", "1a", 0, 0, 0], ["Sr", "1a", 0.2104, 0.5016, 0.5741], ["Sr", "1a", 0.4942, 0.4907, 0.0041], ["La", "1a", 0.7033, 0.9796, 0.5695], ["Ti", "1a", 0.3537, 0.9958, 0.2869], ["Ti", "1a", 0.8576, 0.4946, 0.2794], ["O", "1a", 0.0172, 0.4753, 0.9701], ["O", "1a", 0.0814, 0.2447, 0.3126], ["O", "1a", 0.1011, 0.7434, 0.2826], ["O", "1a", 0.2032, 0.9764, 0.611], ["O", "1a", 0.5195, 0.0166, 0.9518], ["O", "1a", 0.6016, 0.2498, 0.3038], ["O", "1a", 0.6162, 0.7451, 0.2742], ["O", "1a", 0.6856, 0.5388, 0.6147]], "relaxed_in": "r²SCAN+U (U = 1.4 eV on Ti)", "starting_structure": "a guess, made by putting other elements into another crystal's structure, and relaxing or resizing it with learned potentials"}, "values": {"refractive_index_at_long_wavelengths": 2.3, "electronic_permittivity": 5.29, "refractive_index_at_589_nm": 1.39, "refractive_index_at_589_nm_by_polarisation": {"nearly perpendicular to the ac plane": 1.07, "at 4° from a": 0.97, "perpendicular to the ab plane": 2.13}, "birefringence_at_long_wavelengths": 0.32, "birefringence_at_589_nm": 1.165, "abbe_number": null, "onset_of_direct_absorption_at_1_per_μm_eV": 1.56, "onset_above_band_gap_eV": 0.23, "onset_of_direct_absorption_at_10_per_μm_eV": 1.75, "direct_absorption_at_589_nm_per_μm": 23, "efficiency_of_an_ideal_solar_cell_0.5_μm_thick_by_direct_absorption_percent": 23.2}, "ground_state": {"method": "r²SCAN+U", "program": "dft", "energy_above_hull_meV_per_atom": 1, "magnetic_order": "antiferromagnetic"}, "notes_on_the_results": {"notes": ["Every transition is moved up by 0.65 eV, which makes the least direct gap 1.52 eV, as in HSE06. The band gap in HSE06 is 1.33 eV, and without phonons nothing is absorbed between the two.", "The transition across r²SCAN+U's least direct gap is forbidden or nearly so: its Kane energy 2|p|²/m is under 0.01 eV. No transition at that point up to 3.0 eV higher has a mean Kane energy of 1 eV.", "Some polarisation reaches 1 per μm at 1.54 eV, and at 3.09 eV all of them do, a spread of 1.55 eV. The first polarisation lies at 24° from a and the last at 29° from b, 82° apart. In between, the strongest absorption falls back to 0.81 per μm, at 2.70 eV.", "Up to 9 eV, the mean ε₂, smoothed by 0.1 eV, has 5 peaks, of which the lowest in energy and the most prominent are 8.1 at 1.9 eV, 0.27 at 3.0 eV, 3.9 at 5.6 eV and 4.9 at 7.4 eV.", "Light of 589 nm lies above the direct gap, so the index there is the real part of a complex one, which we haven't tested and which can change fast with the wavelength. The mean index doesn't rise from 656 nm to 486, where it is 2.52 and 1.73, so it has no Abbe number.", "The mean indices, the absorption, its onsets and the efficiency are from n and k averaged over the three principal polarisations, whose permittivities are the eigenvalues of the complex tensor. The electronic permittivity is the mean of those eigenvalues in the static limit, and so needn't be the mean index squared. At 589 nm the three polarisations have indices of 0.97, 1.07 and 2.13, and coefficients 4πk/λ of 33, 36 and 0.30 per μm. The onsets that are given for single polarisations are for linear ones, which needn't be these. Where the polarisations differ much, a real film or powder can be far from their mean, depending on its grains' size and orientation. Strong transitions at lower photon energies push at least one polarisation's ε₁ near or below zero there. Local fields and those transitions' lifetimes would move and weaken that resonance, so the values at this wavelength are only rough.", "Sunlight (AM1.5G) offers 35.2 mA/cm² above the band gap of 1.33 eV, of which a film 500 nm thick on a mirror, with no reflection at its front, absorbs 24.6 by direct transitions. With only the radiative loss of a perfect absorber with that gap, a film's efficiency would be 23.2%.", "The remaining notes are on the crystal's structure and ground state.", "The crystal's relaxation began in space group Amm2 with 14 atoms in the primitive cell, and didn't keep that symmetry.", "The lowest calculated mixture of competing phases rests on the fitted energy of Ti, with which that metal's compounds are usually off by 0.1 eV for each of its atoms, and seldom by over 0.3. Alloys and other metal-rich compounds of Ti are left out in r²SCAN+U, and one of them might lower the mixture.", "Against the structure on which the magnetic orders were first compared, the lowest one's relaxation strains the crystal by up to 1.1%."]}, "run_times": {"this_property": ["HSE06 single point with band energies (28 atoms, 18 k-points, bands at 10 k-points, spin-polarised): 2.4 min on 16 vCPUs (AMD EPYC).", "r²SCAN+U single point with independent-particle optics (28 atoms, 120 k-points, 60-point k-mesh for the optics, 271 bands, k·p interpolation between the k-points, spin-polarised): 5.0 min on 16 vCPUs (AMD EPYC).", "r²SCAN+U single point with independent-particle optics (28 atoms, 120 k-points, 1 k-point for the optics, 110 empty bands, spin-polarised): 3.5 min on 16 vCPUs (AMD EPYC).", "Together these used 2.9 vCPU-hours."]}}